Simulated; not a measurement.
{"formula": "NH4V(HPO3)2", "space_group": "Cmc2_1", "property": "orbital make-up of the electronic states", "method": {"name": "r²SCAN+U+rVV10 (U = 1 eV on V), with Löwdin's projections of the states", "program": "our DFT code", "known_error": "In our tests on eleven compounds of Cr to Ni, VASP's U, which acts on other orbitals than our DFT code's, gave the d states 1 to 9 points more of the valence edge, in one made the lowest empty state another band's, and moved the d states' centre up by up to 0.4 eV and the anion's p down by up to 0.6 in the five where those were compared, while another choice of orbitals often changes a share by 10 to 60% of itself."}, "notes": ["Our DFT code projects the states on free atoms' orbitals, made orthogonal by Löwdin's method, and our own script averages over energy, so counts and shares are approximate.", "A shell's centre is the mean energy of the middle 80% of its filled states, over all its element's atoms, and its marks are the means around their 10% and 90% points. Its count includes its share of the bonds, so a formally empty shell has one too.", "What a shell has below the lowest energy that is counted, as in the 2s bands of N, O and F, is left out, so its count can be short.", "Energies are from the valence-band top, and states are counted down to −12 eV. A shell may have gaps between its marks, so its centre is a mean and needn't be a level. Weight in a distant band can pull a mark far out, and the centre too.", "The U lowers the filled states of the shell that it acts on and raises the empty ones, so these figures depend on its size.", "The shares of the highest filled and the lowest empty state are means over any states that are degenerate with them. Those within 0.3 eV can differ, since a flatter band nearby can outweigh that state.", "The rest of the states lies in shells that aren't named, such as most elements' outer s, or in no orbital, as between the atoms. Most metals' empty p shells aren't projected on, so their neighbours' counts and shares take in part of that weight.", "The remaining notes are on the crystal's structure and ground state.", "In our tests on oxides, the gap in r²SCAN with a U missed measured ones by 0.5 eV on average, and was about as often too wide as too narrow.", "r²SCAN+U+rVV10 can choose the wrong magnetic order, or give one to a crystal that really has none.", "With a U, an order of the d orbitals can distort a crystal far more than it really does."], "caution": "The crystal's structure or ground state is in some doubt; see the notes after the results.", "structure": {"cell": {"a": 5.306, "b": 9.335, "c": 12.364}, "sites": [["N", "4a", 0, 0.1719, 0], ["H", "4a", 0, 0.0973, 0.0619], ["H", "4a", 0, 0.1712, 0.5501], ["H", "4a", 0, 0.2706, 0.0347], ["H", "4a", 0, 0.5, 0.2339], ["H", "8b", 0.1602, 0.1617, 0.9538], ["V", "4a", 0, 0.1702, 0.2916], ["P", "4a", 0, 0.1625, 0.663], ["P", "4a", 0, 0.4963, 0.8465], ["O", "4a", 0, 0.0024, 0.6875], ["O", "4a", 0, 0.3495, 0.3904], ["O", "8b", 0.2373, 0.4173, 0.8846], ["O", "8b", 0.2381, 0.2387, 0.7002]], "relaxed_in": "r²SCAN+U+rVV10 (U = 1 eV on V)", "starting_structure": "a calculated one from the Materials Cloud three-dimensional crystals database, as copied in the data set Massive Atomic Diversity"}, "values": {"filled_shells": {"N 2p": {"electrons_per_atom": 4.2, "centre_eV": -8.72, "lower_mark_eV": -9.0, "upper_mark_eV": -6.9}, "H 1s": {"electrons_per_atom": 0.7, "centre_eV": -7.16, "lower_mark_eV": -9.6, "upper_mark_eV": -2.7}, "V 3d": {"electrons_per_atom": 3.0, "centre_eV": -2.31, "lower_mark_eV": -7.0, "upper_mark_eV": -0.1}, "P 3p": {"electrons_per_atom": 1.5, "centre_eV": -6.82, "lower_mark_eV": -8.8, "upper_mark_eV": -4.4}, "O 2p": {"electrons_per_atom": 5.0, "centre_eV": -4.33, "lower_mark_eV": -7.7, "upper_mark_eV": -2.2}}, "shares_within_0.3_eV_of_the_valence_band_top_percent": {"V 3d": 75, "O 2p": 21, "P 3p": 1, "H 1s": 1, "the rest": 2}, "shares_within_0.3_eV_of_the_conduction_band_bottom_percent": {"V 3d": 85, "O 2p": 11, "P 3p": 2, "the rest": 2}, "shares_of_the_highest_filled_state_percent": {"V 3d": 71, "O 2p": 26, "P 3p": 1, "the rest": 2}, "shares_of_the_lowest_empty_state_percent": {"V 3d": 85, "O 2p": 10, "P 3p": 2, "the rest": 2}}, "ground_state": {"method": "r²SCAN+U+rVV10", "program": "our DFT code", "energy_above_hull_meV_per_atom": 0, "magnetic_order": "antiferromagnetic"}, "notes_on_the_results": {"notes": ["The remaining notes are on the crystal's structure and ground state.", "The crystal's relaxation began in space group P6_3mc with 32 atoms in the primitive cell, and didn't keep that symmetry.", "The electrons with a U may settle in several states, and this is the lowest that a search found in this cell."]}, "run_times": {"this_property": ["Our DFT code, r²SCAN+U+rVV10 single point with density of states (64 atoms, 45 k-points, 330-point k-mesh for the density of states, spin-polarised): 9.2 min on 16 vCPUs (AMD EPYC)."]}}